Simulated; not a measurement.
{"formula": "C", "space_group": "Fd-3m", "property": "point defect", "of": {"defect": "Ce on C's site"}, "method": {"name": "r²SCAN supercell at one k-point, searched from several starting structures in PBEsol, corrected for its size, and set against HSE06's band edges, with the energies of the states that are stable or nearly so from a larger supercell of 280 atoms", "program": "VASP 6.6.1, with our DFT code for the band edges and the permittivity, and pydefect 0.10.1 for the correction", "known_error": "Levels of a 4f shell weren't checked against measurement, but in r²SCAN Eu's lay 1.1 and 2.9 eV nearer the valence band, in two crystals, than an empirical model of spectra puts them; formation energies were 0.5 eV off for Schottky and Frenkel pairs, nearly all in halides, and a like calculation of neutral oxygen vacancies was 0.8 eV off; those tests had no larger supercell."}, "notes": ["Where Ce has a partly filled d or f shell, its levels are less sure, since r²SCAN misplaces such a shell. Spin–orbit coupling is left out, though it is strong in the f shell of Ce.", "The remaining notes are on the crystal's structure and ground state.", "A real form can lie above another if it is made at high pressure or temperature. DFT can also misrank two forms, as r²SCAN puts rutile above anatase, and hcp Co above bcc.", "The gap in r²SCAN is typically 20 to 30% too narrow, by our tests."], "caution": "Some of these results are doubtful; see the notes after them.", "structure": {"origin_choice": 2, "cell": {"a": 3.56}, "sites": [["C", "8a", 0.125, 0.125, 0.125]], "relaxed_in": "r²SCAN", "starting_structure": "a measured one from the Crystallography Open Database"}, "values": {"host_band_gap_eV": 5.3, "stable_charges": [2, 1, 0, -1], "transition_levels": [{"charges": "+2/+1", "above_valence_band_eV": 0.8, "below_conduction_band_eV": 4.51}, {"charges": "+1/0", "above_valence_band_eV": 1.57, "below_conduction_band_eV": 3.73}, {"charges": "0/-1", "above_valence_band_eV": 4.79, "below_conduction_band_eV": 0.51}], "formation_energy_with_fermi_level_at_valence_band_top_eV": {"+2": 16.44, "+1": 17.24, "0": 18.81, "-1": 23.6}, "formation_energy_with_fermi_level_in_mid_gap_eV": 18.81, "growth_for_these_energies": {"favours_the_defect": "most", "chemical_potentials_from_elements_at_0_K_eV": {"Ce": -1.15, "C": 0.11}, "in_equilibrium_with": ["solid CeC₂ from the Materials Project"]}, "unpaired_electrons": {"+2": 0, "+1": 1, "0": 0, "-1": 1}}, "ground_state": {"method": "r²SCAN", "program": "our DFT code", "energy_above_hull_meV_per_atom": 113, "magnetic_order": "none"}, "notes_on_the_results": {"notes": ["Charges from +2 to −4 were calculated, in a supercell of 128 atoms whose images lie 10.1 Å apart. There, at one mean-value k-point, away from Γ, VASP relaxed 24 defect structures with PBEsol, and then, with r²SCAN, the best at each charge that the defect held. A relaxation stops, often at its first step in the second functional, once it is predicted to gain under 4 meV more in the first or 8 meV in the second, and that gain is counted. One that runs out of steps may have up to 50 meV left. The size correction (after Kumagai and Oba) uses a static permittivity of 5.8.", "Aligned by the mean electrostatic potential, HSE06's valence-band top lies 0.60 eV below r²SCAN's, and its conduction-band bottom 0.38 eV above r²SCAN's, whose gap is 4.32 eV with the supercell's settings. Unless it is said below, a deep level stays put while those edges move, so its depth changes by that edge's shift.", "With r²SCAN, VASP also relaxed the states that are stable or nearly so in a larger supercell, of 280 atoms whose images lie 12.8 Å apart, and corrected them likewise. That changed their energies by −0.26 eV at +2, −0.41 eV at +1, −0.71 eV at 0 and −0.91 eV at −1. The results include those changes, while the structures, the relaxation that follows a capture and any other state's energy are the first cell's. Counting from the valence-band top, the first cell alone gave (+2/+1) at 0.95 eV; (+1/0) at 1.87 eV; (0/−1) at 4.99 eV. A still larger cell might move (+2/+1), (+1/0), (0/−1) and the formation energy by up to as much again, either way.", "At a charge of 0, it has 4 C at 1.99 Å, where C had 4 C at 1.54 Å. At a charge of −1, with one unpaired electron and 78% of the atoms' spin on one Ce, it has 4 C at 1.99 to 2.02 Å, where C had 4 C at 1.54 Å. At a charge of +1, with one unpaired electron and 37% of the atoms' spin on one Ce, it has 4 C at 1.89 to 2.02 Å, where C had 4 C at 1.54 Å. At a charge of +2, it has 4 C at 1.85 to 2.01 Å, where C had 4 C at 1.54 Å, and lies 0.3 Å off the site.", "This form of C lies 0.11 eV per atom above the element's lowest. Its atoms come from and go to the crystal itself, so that is their chemical potential, in any competing compound too.", "No figures are given for its capture of an electron at a charge of +1, since the larger supercell changed the energies of the two charges very unequally, but the atoms' relaxation between them was calculated only in the smaller one.", "These numbers aren't settled, and are only for information. With the Fermi level at the valence-band top, the formation energy came out at 30.71 eV at a charge of −2.", "With the Fermi level at the valence-band top, the formation energy is 38.27 eV at a charge of −3. By these runs that charge is never stable, and in a larger cell the defect may not keep it.", "The supercell's shape and volume were held, and the strain around this Ce reaches its images, so the formation energies may be too high or too low.", "The size correction reaches 2.0 eV in the first supercell, so the energy at a charge of +2 is less sure. At a charge of 0 and −1 the larger supercell changed the energy by far more than is usual, so the two cells may have relaxed to different structures, and the energies and levels there are less sure. Only the nearest neighbours are listed, so longer bonds may be left out. HSE06 often makes so wide a gap too narrow, by a few tenths of an eV or, in the widest, by over 2 eV, so levels may lie further from one edge or both than is given, and one just inside the true gap may be missed. The edges' error also passes into the formation energies of charged states, and of those with a shallow or localised carrier.", "The functionals r²SCAN, HSE06 and DD-RSH-CAM agree that this defect can turn positive (a donor level) or negative (an acceptor level), and that it is stable at a charge of +2, +1, 0 and −1. A level counts here however deep it is, and needn't dope the crystal. Of the levels that can be compared, (+1/0) differs most: r²SCAN, HSE06 and DD-RSH-CAM put it 30%, 26% and 27% of the way up their gaps, and differ by 4% of the gap. These results aren't independent: each hybrid starts from r²SCAN's structures and spins and tries no other charge, and r²SCAN takes HSE06's band edges.", "The remaining notes are on the crystal's structure and ground state.", "Another structure of this formula, a measured one (COD 1200018) in space group R-3m, whose strongest bonds, judged by their lengths, form layers, lies 113 meV per atom below the crystal."]}, "run_times": {"this_property": ["Our DFT code, r²SCAN single point (2 atoms, 9×9×9 k-mesh): 3 s on 4 vCPUs (AMD EPYC).", "Our DFT code, HSE06 single point with band energies (2 atoms, 432 k-points, bands at 2 k-points): 3 s on 16 vCPUs (Intel Xeon).", "Our DFT code, r²SCAN single point with band energies (2 atoms, 12×12×12 k-mesh, bands at 4 k-points): 2 s on 4 vCPUs (AMD EPYC).", "Our DFT code, r²SCAN DFPT Γ-point phonons, permittivity and Born charges with their ground state (2 atoms, 9×9×9 k-mesh, further k-points of its own for the field's response): 4 s on 4 vCPUs (AMD EPYC).", "pydefect, finite-size charge corrections, 32 runs: 2 to 4 s each on 4 vCPUs, summing to 73 s.", "Its runs, timed or not, include those on the perfect crystal, and any on an element, but not those behind its hull of competing phases."]}}